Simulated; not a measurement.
{"material": "amorphous Si₆₁Ba₂₆La₁₃ oxynitride with 13% N", "nominal_atomic_percent": {"Ba": 10.11, "La": 5.05, "N": 7.95, "O": 53.18, "Si": 23.71}, "how_its_cells_were_made": "The learned potential PET-MAD-S 1.6 cooled 6 melts of about 100 atoms (starting temperature 4000 to 4400 K) at 88 to 97 K/ps, with its pressure corrected to DFT's, to 45% of their starting temperature, and then to 300 K in a few ps. VASP, in r²SCAN+rVV10 without spin, then relaxed each glass's atoms and volume at 0 K. Springs kept the hot anions from pairing. So fast a quench leaves more disorder than a real glass has, and the composition may really crystallise or unmix.", "cell": "Number 4 of 6. One cell's values scatter about the glass's.", "atoms_in_the_cell": {"Ba": 10, "La": 4, "N": 8, "O": 52, "Si": 24}, "structure": {"method": "A learned potential's quench, last relaxed in r²SCAN+rVV10 by our DFT code.", "cubic_cell_side_angstrom": 11.487, "positions_angstrom": {"Ba": [[2.34, 8.82, 6.29], [7.32, 9.53, 1.41], [8.04, 3.47, 5.64], [10.69, 11.37, 5.2], [10.45, 1.03, 1.46], [6.39, 5.91, 3.61], [0.18, 5.35, 9.05], [0.18, 8.44, 11.44], [3.63, 1.5, 3.82], [3.68, 3.85, 10.88]], "La": [[7.62, 1.77, 9.54], [5.65, 10.38, 8.51], [3.32, 4.68, 6.52], [10.96, 6.29, 5.11]], "N": [[2.45, 3.88, 3.54], [5.32, 3.24, 8.8], [5.23, 8.52, 3.5], [3.83, 8.47, 1.14], [0.15, 10.22, 7.45], [5.24, 3.24, 5.9], [5.91, 6.66, 1.03], [1.99, 6.12, 5.22]], "O": [[9.54, 10.25, 11.49], [3.53, 1.72, 7.39], [8.56, 6.56, 5.94], [10.01, 9.0, 9.26], [4.11, 6.66, 10.53], [1.03, 1.17, 8.45], [5.31, 7.21, 5.86], [10.8, 5.96, 0.82], [3.7, 6.3, 3.01], [2.44, 8.52, 3.42], [3.27, 10.51, 8.39], [2.64, 10.75, 2.05], [8.63, 2.62, 2.9], [10.25, 0.19, 9.37], [9.39, 10.43, 2.98], [10.17, 2.1, 6.2], [1.12, 6.05, 2.59], [1.63, 10.7, 4.54], [0.82, 1.59, 3.28], [5.1, 11.0, 1.4], [9.75, 8.06, 1.86], [5.69, 8.84, 10.71], [6.95, 4.2, 1.41], [11.31, 7.47, 7.42], [5.03, 9.81, 6.1], [1.02, 10.62, 10.01], [7.07, 8.12, 7.6], [0.32, 3.68, 1.79], [9.3, 9.1, 6.73], [1.35, 2.62, 6.3], [6.15, 1.03, 7.6], [0.31, 9.71, 2.29], [7.31, 8.75, 5.08], [8.48, 2.35, 0.21], [10.97, 4.53, 6.82], [7.9, 3.9, 8.33], [2.08, 3.56, 8.61], [4.01, 1.91, 1.05], [6.51, 1.6, 1.78], [1.56, 5.28, 11.44], [5.87, 0.88, 10.75], [8.42, 6.22, 0.49], [11.33, 3.76, 4.43], [10.77, 8.52, 4.35], [2.6, 6.23, 8.33], [9.18, 5.84, 3.13], [7.86, 10.75, 9.38], [6.63, 5.0, 10.38], [4.54, 7.96, 8.27], [2.37, 8.46, 9.75], [3.36, 10.62, 11.01], [5.88, 5.71, 7.92]], "Si": [[9.49, 6.41, 1.7], [1.72, 9.96, 3.15], [2.03, 2.21, 7.77], [0.23, 11.29, 8.71], [6.94, 5.52, 0.39], [5.65, 8.76, 5.08], [3.85, 7.93, 2.79], [2.34, 5.57, 3.67], [11.31, 3.2, 6.0], [10.63, 8.9, 7.69], [3.76, 10.17, 1.02], [8.15, 8.05, 6.29], [3.38, 7.25, 9.23], [10.34, 9.16, 2.97], [5.33, 1.07, 0.77], [4.98, 7.66, 0.07], [2.55, 10.11, 9.72], [0.69, 5.18, 1.26], [0.93, 3.18, 3.28], [9.32, 10.38, 9.91], [6.46, 4.46, 8.82], [5.73, 7.21, 7.44], [5.14, 2.33, 7.34], [7.71, 2.71, 1.6]]}}, "density": {"method": "The volume that VASP's r²SCAN+rVV10 gave after the learned potential's quench.", "known_error": "It was 4% from the measured density (root mean square) in 45 oxide glasses and dense films.", "g_per_cm3": 3.89}, "thermal_conductivity": {"method": "Calculated by the harmonic theory of Allen and Feldman, in r²SCAN+rVV10 without spin, by our plane-wave PAW DFT code. That relaxed the cell's atoms again at its volume, to 0.003 eV/Å, and found its force constants by perturbation theory, at 500 eV and Γ. They were interpolated to 4×4×4 wavevectors, with the long-ranged forces of the Born charges. A mode's diffusivity sums its couplings to the others by the heat flux, and we gave that sum's delta function a Gaussian's standard deviation of 1.3 meV, which is four spacings of the lower half of the modes. The modes have Bose–Einstein statistics, and the structure is frozen at every temperature. Anharmonicity, the long free paths of sound waves, any electrons' heat and a film's interfaces are left out.", "known_error": "It usually reads low, and it failed its check on films. For about 55 bulk oxide glasses at room temperature, it gave a median 0.8 of the measured value, and 0.65 to 1.1 for eight in ten. About a quarter of those were measured as diffusivities, which we multiplied by our own heat capacities. For 19 oxide and nitride films the median was 0.8 too, but that range was 0.5 to 1.6, and it predicted the changes between one laboratory's films no better than assuming none. In–Zn and In–Ga–Zn oxides read 0.45 to 0.75, and no oxide of Hf or Zr could be checked. Other temperatures are nearly unchecked, and the cold values can be much lower still, as Si₃N₄'s was at 100 K.", "cautions": ["Some of these results are doubtful; see the notes after them."], "at_300_k_w_per_m_k": 0.57, "along_x_y_and_z_at_300_k_w_per_m_k": [0.63, 0.56, 0.52], "by_temperature_w_per_m_k": {"100 K": 0.32, "150 K": 0.416, "200 K": 0.483, "250 K": 0.533, "300 K": 0.57, "400 K": 0.621, "500 K": 0.653, "600 K": 0.674}, "notes_on_the_results": {"cautions": ["In this cell, some interpolated modes away from Γ are imaginary, and are left out."]}}, "dielectric_response": {"method": "Perturbation theory in r²SCAN+rVV10 by our DFT code, on a shifted 2×2×2 mesh, with the ions' part from the harmonic modes at Γ. One soft mode can dominate that part in a cell.", "known_error": "These weren't themselves checked against measurements. In 356 oxide cells both constants were a median 2% above those of a method in VASP, whose static constant erred by about 25% against measured oxides. That one was 1.6 to 1.8 times too high for five of nine films with much La or Zr, and only 0.4 to 0.6 of the four highest measured constants, those of Nb₂O₅, SrTa₂O₆, LaLuO₃ and a bismuth borate.", "electronic_dielectric_constant": 2.95, "static_dielectric_constant": 11.3, "mean_born_charges_e": {"Ba": 2.64, "La": 3.85, "N": -2.27, "O": -1.87, "Si": 3.07}}, "run_times": ["r²SCAN+rVV10 relaxation, perturbation theory with a field and Allen–Feldman sums in our DFT code (98 atoms): 492 s on 16 vCPUs (AMD EPYC)."]}